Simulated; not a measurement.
{"formula": "La2Rh2Ga", "space_group": "Cmce", "property": "orbital make-up of the electronic states", "method": {"name": "r²SCAN, with Löwdin's projections of the states", "program": "our DFT code", "known_error": "In our tests on 61 crystals, our DFT code and VASP agreed within 0.05 eV on a centre and 1 point on a share nine times in ten, but another choice of orbitals often changes a share by 10 to 60% of itself, and typically moves a centre by 0.1 eV, or by 0.3 for an early metal's d and 0.7 for a metal's p."}, "notes": ["Our DFT code projects the states on free atoms' orbitals, made orthogonal by Löwdin's method, and our own script averages over energy, so counts and shares are approximate.", "A shell's centre is the mean energy of the middle 80% of its filled states, over all its element's atoms, and its marks are the means around their 10% and 90% points. Its count includes its share of the bonds, so a formally empty shell has one too.", "Energies are from the Fermi level, and states are counted down to −12 eV, or −17 for La 5d, Ga 4s and Ga 4p. A shell may have gaps between its marks, so its centre is a mean and needn't be a level. Weight in a distant band can pull a mark far out, and the centre too.", "Densities of states are of both spins, and are converged to about 5%, except beside narrow peaks and in dips. Those at the Fermi level are averaged over about 0.1 eV, so beside a steep edge they take in its tail.", "The rest of the states lies in shells that aren't named, such as most elements' outer s, or in no orbital, as between the atoms. Most metals' empty p shells aren't projected on, so their neighbours' counts and shares take in part of that weight.", "The d shell of La is wide enough to take in part of the neighbours' states, so its weight in the filled states and at the Fermi level can be too high.", "The f shell of La is empty in the free atom, so its count is mixed in from other states, and its weight in the filled states and at the Fermi level depends much on the projection."], "caution": "The crystal's structure or ground state is in some doubt; see the notes after the results.", "values": {"filled_shells": {"La 5d": {"electrons_per_atom": 2.1, "centre_eV": -2.31, "lower_mark_eV": -4.9, "upper_mark_eV": -0.2}, "La 4f": {"electrons_per_atom": 0.2, "centre_eV": -1.98, "lower_mark_eV": -3.5, "upper_mark_eV": -0.2}, "Rh 4d": {"electrons_per_atom": 8.3, "centre_eV": -2.57, "lower_mark_eV": -3.7, "upper_mark_eV": -1.5}, "Ga 4s": {"electrons_per_atom": 1.2, "centre_eV": -7.0, "lower_mark_eV": -7.5, "upper_mark_eV": -4.1}, "Ga 4p": {"electrons_per_atom": 2.1, "centre_eV": -2.55, "lower_mark_eV": -4.1, "upper_mark_eV": -0.3}}, "states_at_the_fermi_level_per_eV_per_atom": 0.84, "mean_states_per_eV_per_atom_in_ranges_from_the_fermi_level": {"−1.5 to 0 eV": 0.5, "−0.3 to 0 eV": 0.81, "0 to 0.3 eV": 0.77, "0 to 1.5 eV": 0.86}, "shares_at_the_fermi_level_percent": {"La 5d": 45, "Rh 4d": 20, "Ga 4p": 18, "La 4f": 5, "Ga 4s": 1, "the rest": 11}, "states_at_the_fermi_level_per_eV_per_atom_of_its_element": {"La 5d": 0.95, "La 4f": 0.11, "Rh 4d": 0.41, "Ga 4s": 0.051, "Ga 4p": 0.76}}, "structure": {"cell": {"a": 5.98, "b": 10.151, "c": 7.257}, "sites": [["La", "8f", 0, 0.1613, 0.4086], ["Rh", "8e", 0.25, 0.4014, 0.25], ["Ga", "4a", 0, 0, 0]], "relaxed_in": "r²SCAN", "starting_structure": "a calculated one from the Open Quantum Materials Database"}, "ground_state": {"method": "r²SCAN", "program": "our DFT code", "energy_above_hull_meV_per_atom": 20, "magnetic_order": "none"}, "notes_on_the_results": {"notes": ["Within 1.5 eV of the Fermi level the density of states, per eV and atom and averaged over about 0.1 eV, is highest (1.17) at +1.15 eV. Within 1.5 eV of the Fermi level it is lowest (0.24) at −1.10 eV.", "The remaining notes are on the crystal's structure and ground state.", "Another structure of this formula, one from Alexandria in space group C2/c, lies 18 meV per atom below the crystal."]}, "run_times": {"this_property": ["Our DFT code, r²SCAN single point with density of states (10 atoms, 245 k-points, 1,521-point k-mesh for the density of states): 28 s on 16 vCPUs (AMD EPYC)."]}}